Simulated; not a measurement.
{"property": "migration barrier of a dopant or an impurity", "host": "AlAs", "host_structure": "zinc-blende", "guest": "F", "defect": "interstitial F", "charge": -1, "unpaired_electrons": 0, "choice_of_charge": "A rough first look in r²SCAN tried the charges +1 and −1. This one was taken as the lowest of those over part of the gap. It needn't be the stable one at a given Fermi level.", "definition": "The highest point of the lowest path that was found on which the guest can travel without end in at least one direction, counted from the defect's lowest form (a form is a relaxed local minimum), at a fixed charge and spin. As for diffusion in equilibrium, the path needn't pass through that form, though a guest that starts there has to get out of it first. The guest may take a host atom's site while that atom stays beside it (within 3.3 Å for the lowest form, unless the path has a lower one, and about 4.7 Å on the way, or 0.3 Å more in the larger cell). It leaves out the energy to form the defect, and any trapping at others.", "method": "Plane-wave PAW DFT in our DFT code, on the host's r²SCAN lattice, with the supercell fixed and all atoms free. Forms were relaxed from many starts and joined by climbing-image elastic bands, in r²SCAN at 420 eV, in 64 sites with 2×2×2 k-points. The search then went on from its low forms and hops in 216 sites with one mean-value k-point. In all it took 41 relaxations and 37 bands in r²SCAN. r²SCAN's barrier is from single points on the deciding structures, at 520 eV with 2×2×2 k-points. HSE06's adds to each of those the change from r²SCAN to HSE06 in the 64-site cell, where both relaxed the forms and the bands. HSE06 had no search of its own. The barrier has no spin polarisation. Single points at 420 eV, with the searches' k-points, then tested the lowest form and the highest saddle against r²SCAN's triplet and, if that lay under 2.5 eV above, against a start with opposite spins. Warnings about magnetism can come from those. A charged cell has a uniform background, and no correction, which would nearly cancel in a barrier. There is no zero-point, thermal, spin–orbit or added dispersion term.", "known_errors": "Against measured barriers of interstitials, r²SCAN missed 13 in covalent semiconductors, mostly silicon, by 0.11 eV on average (at worst 0.75 too low); 5 of H, Li and He in TiO₂, SnO₂ and In₂O₃ by 0.42 eV on average (at worst 1.15 too low); and 10 loosely measured ones, most in nitrides, by 0.43 eV on average (at worst 1.15 too low). HSE06 did about as well. None was of a halogen or in HfO₂, ZrO₂ or Al₂O₃, and a measured barrier can include trapping or be along a harder direction. The search can miss a lower form or path. A second one, with other random starts and twice the effort, moved 3 of 97 barriers by over 0.1 eV. VASP, on the same structures, came within 0.02 eV of 18 r²SCAN barriers of closed-shell defects in hosts with a gap, on average, and 0.11 at worst.", "migration_barrier_eV": {"r2SCAN": 1.4, "HSE06": 1.35}, "r2SCAN_barrier_is_for_travel": "in all three dimensions", "directions": {"about": "These are r²SCAN's as relaxed, and those by extent count from form A. Directions and planes are in the conventional cell, and stand for their equivalents, which together may span more dimensions than one path does. All but the lowest had a lighter search, and so are upper bounds.", "r2SCAN_barriers_by_extent_of_travel_eV": {"in all three dimensions": 1.41}}, "path": {"about": "Structures and energies here are r²SCAN's as relaxed, before the final single points, and energies count from form A. A letter stands for all of a form's copies by symmetry, and a hop may be taken either way. Up to five of the lowest forms are listed, with those on the path. Other atoms than those named may lie well off their sites.", "forms": {"A": {"r2SCAN_energy_eV": 0.0, "is": "F between the sites. Nearest to the guest are 2 Al at 1.95 to 1.96 Å."}}, "hops": [{"hop": 1, "between": ["A", "A"], "largest_moves": "F by 3.6 Å", "r2SCAN_energies_along_it_eV": [0.0, 0.27, 1.15, 1.41, 1.15, 0.28, 0.0], "is_the_highest": true}, {"hop": 2, "between": ["A", "A"], "largest_moves": "F by 0.6 Å", "r2SCAN_energies_along_it_eV": [0.0, 0.02, 0.0, 0.04, 0.01]}], "a_sequence_of_hops_that_repeats": [1, 2], "at_the_highest_saddle": "Nearest to the guest are 1 Al at 1.78 Å."}, "r2SCAN_as_relaxed_by_sites_in_the_supercell_eV": {"64": 1.44, "216": 1.41, "64, for the larger cell's form and saddle": 1.44}, "structures": {"about": "The cells are the host's r²SCAN ones. The atoms are those within 4.5 Å of the guest, in Å from it, as r²SCAN relaxed them. The saddle needn't lie beside the lowest form.", "space_group": "F-43m (216)", "conventional_cell_ang": [[5.678, 0.0, 0.0], [0.0, 5.678, 0.0], [0.0, 0.0, 5.678]], "supercell_ang": [[0.0, 0.0, 17.034], [17.034, 0.0, 0.0], [0.0, 17.034, 0.0]], "lowest_form": ["F 0.00 0.00 0.00", "Al 0.98 1.19 -1.19", "Al 0.99 -1.20 1.20", "Al -1.69 1.42 1.42", "Al -1.69 -1.43 -1.42", "As 2.78 0.00 0.00", "As -0.31 2.92 0.02", "As -0.31 0.02 2.92", "As -0.31 -0.03 -2.92", "As -0.31 -2.92 -0.03", "As -3.13 0.00 0.00"], "highest_saddle": ["F 0.00 0.00 0.00", "Al -1.78 0.00 0.00", "As -0.87 -1.67 1.67", "As -0.86 1.67 -1.67", "As 2.04 -1.42 -1.42", "As 2.04 1.42 1.42", "Al 0.62 0.09 -2.82", "Al 0.62 -2.82 0.09", "Al 0.62 2.82 -0.09", "Al 0.62 -0.09 2.82", "Al 3.46 0.00 0.00", "As -3.46 -1.36 -1.36", "As -3.46 1.36 1.36"]}, "warnings_in_any_run_including_those_set_aside": {"cutoff_below_recommended": "The cutoff of 420 eV is below the recommended 500 eV.", "lost_moment": "An atom or the cell lost its initial magnetic moment."}, "run_times": ["a first look at one charge, with several r²SCAN relaxations side by side, in our DFT code (65 atoms): 509 s on 16 vCPUs (AMD EPYC).", "a stretch of the search, which is many r²SCAN relaxations and elastic bands, in our DFT code, 3 runs (65 to 217 atoms): 2,728 to 6,305 s each on 16 vCPUs (AMD EPYC).", "r²SCAN single point, in our DFT code, 2 runs (65 atoms): 47 to 55 s each on 16 vCPUs (AMD EPYC).", "r²SCAN single point, at the higher cutoff and on the finer mesh, in our DFT code, 2 runs (217 atoms): 294 to 370 s each on 16 vCPUs (AMD EPYC).", "relaxations in r²SCAN and then in HSE06, in our DFT code (65 atoms): 198 s on 16 vCPUs (AMD EPYC).", "elastic bands in r²SCAN and then in HSE06, with their ends' relaxations, in our DFT code (65 atoms): 1,053 s on 16 vCPUs (AMD EPYC).", "HSE06 single point, in our DFT code (65 atoms): 158 s on 16 vCPUs (AMD EPYC).", "r²SCAN single points that test a closed shell against spin-polarised states, in our DFT code (217 atoms): 740 s on 16 vCPUs (AMD EPYC).", "r²SCAN and HSE06 single points that test a closed shell against spin-polarised states, in our DFT code, 2 runs (65 atoms): 962 to 998 s each on 16 vCPUs (AMD EPYC)."]}